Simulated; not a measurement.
{"formula": "Zr8Co2Ni", "space_group": "C2/m", "property": "relaxed structure and formation energy", "method": {"name": "r²SCAN", "program": "dft", "known_error": "On magnetic metals in our tests, it missed measured formation enthalpies by 0.08 eV per atom and volumes by 2% on average. Its competing phases and elements may have used any of our builds. Put on one zero, their energies agreed within 0.13 meV per atom in nine of ten, but about one magnetic run in fifty ended in another state."}, "notes": ["A learned potential took the relaxation's first steps, and DFT finished it. No distortion of lower symmetry was looked for, except any that an order of spins or orbitals brings, so the crystal may be unstable against one.", "The hull is built from a list of measured and predicted phases of these elements, in the same method. Most of those were relaxed by a learned potential and then loosely by DFT, which in a few left the potential's cell as it was.", "In our tests the cohesive energies of 22 transition metals missed by 0.4 eV per atom on average, and a compound carries its elements' errors in proportion.", "The states at the Fermi level are averaged over about 0.1 eV.", "A label such as Zr1 counts that element's sites, in the structure's order.", "The formation energy is relative to ω-Zr (lower in r²SCAN than its usual form), ferromagnetic fcc Co (lower in r²SCAN than its usual form) and ferromagnetic fcc Ni.", "Our list of phases has no other structure of this formula, so none was compared.", "r²SCAN puts the magnetic metals Cr, Fe and Co too low in energy beside many of their compounds, so one that has been made can seem unstable, most of all where that element is among its competing phases. In our tests, the formation energies of CoSb, Co₂P, Zr₂Co, HfCo₂, FeGe, FeSi and Cr₃Si lay about 0.1 to 0.2 eV per atom above measured ones, but those of Pt's alloys with Cr or Fe (CrPt₃, FePt, FePt₃ and Fe₃Pt) lay about as far below."], "caution": "Some of these results are doubtful; see the notes after them.", "values": {"formation_energy_eV_per_atom": -0.111, "energy_above_hull_meV_per_atom": 88, "cohesive_energy_eV_per_atom": 5.53, "band_gap_eV": 0.0, "states_at_fermi_level_per_eV_per_atom": 0.78, "unenhanced_sommerfeld_coefficient_mJ_per_K2_per_mol_of_atoms": 1.85, "density_g_per_cm3": 7.02, "volume_Å3_per_atom": 19.5, "magnetic_order": "antiferromagnetic", "kind_of_order_is_decided_in_this_method": false, "net_moment_μB_per_formula_unit": 0.0, "dimensions_of_bonding": 3, "is_polar": false, "nearest_neighbours_Å": {"Zr–Co": 2.37, "Zr–Ni": 2.68}, "neighbours": {"Zr1": "1 Ni at 2.68 Å, 2 Co at 2.85 Å and 10 Zr at 3.02 to 3.49 Å", "Zr2": "3 Co (1 at 2.49 and 2 at 2.81 Å), 1 Ni at 2.89 Å and 9 Zr at 2.99 to 3.49 Å", "Zr3": "1 Co at 2.57 Å and 11 Zr at 2.99 to 3.67 Å [3 more Co at 3.34 to 3.47 Å]", "Zr4": "1 Co at 2.37 Å, 2 Ni at 2.80 Å and 10 Zr at 3.10 to 3.64 Å", "Co": "7 Zr at 2.37 to 2.85 Å", "Ni": "8 Zr (2 at 2.68, 4 at 2.80 and 2 at 2.89 Å) [cube]"}, "lowest_mixture_of_other_formulas": [{"formula": "ZrCo", "space_group": "Pm-3m", "share_of_atoms": 0.364, "formation_energy_eV_per_atom": -0.318, "structure_is_from": "the Materials Project"}, {"formula": "Zr", "share_of_atoms": 0.364}, {"formula": "Zr2Ni", "space_group": "I4/mcm", "share_of_atoms": 0.273, "formation_energy_eV_per_atom": -0.305, "structure_is_from": "the Materials Project"}], "energy_above_that_mixture_meV_per_atom": 88}, "structure": {"cell": {"a": 16.581, "b": 4.637, "c": 5.957, "beta": 110.47}, "sites": [["Zr", "4i", 0.0911, 0, 0.4701], ["Zr", "4i", 0.1758, 0, 0.0098], ["Zr", "4i", 0.3, 0, 0.6553], ["Zr", "4i", 0.4687, 0, 0.2205], ["Co", "4i", 0.3316, 0, 0.2621], ["Ni", "2a", 0, 0, 0]], "relaxed_in": "r²SCAN", "before_relaxation": {"source": "a calculated one from the Alexandria database", "space_group": "C2/m", "cell": {"a": 16.634, "b": 4.656, "c": 5.985, "beta": 110.34}, "sites": [["Zr", "4i", 0.0913, 0, 0.4703], ["Zr", "4i", 0.175, 0, 0.0091], ["Zr", "4i", 0.2987, 0, 0.6559], ["Zr", "4i", 0.4706, 0, 0.2226], ["Co", "4i", 0.3314, 0, 0.2623], ["Ni", "2a", 0, 0, 0]]}}, "notes_on_the_results": {"notes": ["The magnetic order is undecided, since the lowest states are too close to rank with confidence. DFT often gives a metal weak moments that the real one lacks, so this one's may not be real."]}, "run_times": {"relaxation_and_ground_state": ["The learned potential PET-OMat, first guess at the structure, which DFT may not use (11 atoms): 8 s on 4 vCPUs (AMD EPYC).", "r²SCAN single point, 2 runs (11 atoms): 11 s (243 k-points, light settings) and 12 s (48 k-points, spin-polarised) on 4 vCPUs (AMD EPYC).", "r²SCAN single point, 13 runs (spin-polarised): from 14 s (11 atoms, 240 k-points, light settings) to 2.3 min (44 atoms, 60 k-points, light settings) on 16 vCPUs, summing to 12 min.", "r²SCAN relaxation (11 atoms, 200 k-points, spin-polarised, 9 steps): 89 s on 16 vCPUs (Intel Xeon).", "r²SCAN single point with band energies (22 atoms, 225 k-points, bands at 178 k-points, spin-polarised): 90 s on 16 vCPUs (AMD EPYC).", "Together these used 4.1 vCPU-hours."]}}